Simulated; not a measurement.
{"property": "core-level binding energies and their shifts (XPS)", "surface": "Si₀.₅Ge₀.₅(100), with OH on each dimer's Si and H on its Ge, on alternate sides of the row", "species": "F2 (fluorine), after a reaction on the surface. It is split into 2 × F (bonded to the surface's Si). Within the adsorbate 1 F–F bond opened. Within the slab 2 Ge–Si and 1 O–H bonds opened and 1 Ge–O and 1 Ge–H bonds formed.", "structure_from": "r²SCAN+rVV10 in our DFT code relaxed it, after a search with a learned potential. That search was for the whole adsorbate and met this product on the way, so other products may lie lower, and the barrier to it wasn't calculated. In that functional it lies at -8.20 eV from the clean slab and the free adsorbate.", "series": ["Core levels of the products of the adsorption of fluorinating gases on Si₀.₅Ge₀.₅(100), with OH on each dimer's Si and H on its Ge, on alternate sides of the row, changing the gas", "Core levels of the products of the adsorption of F2 on the hydroxylated (100) faces of Si and Ge, changing the share of Ge", "Core levels of the products of the adsorption of F2 on Si₀.₅Ge₀.₅(100), changing how the surface is ended"], "slab": "The slab was cut from the bulk crystal, with 7 atomic layers and an H-capped back. The lowest 2 layers and their H are held. The best arrangements from annealing with the learned potential PET-MAD-S were at most 0.01 eV lower in DFT. Here its cell has 28 Si, 28 Ge, 24 H, 4 O and 2 F in all, on 1.22 nm², which makes 0.82 of the added species per nm². The alloy is one random arrangement, with each layer half Ge and every dimer Si–Ge, whereas Ge gathers at a real face.", "definition": "A binding energy is the energy that takes one electron out of that atom's core shell, with the other electrons relaxed and the nuclei held, as in the main line of an X-ray photoelectron spectrum (XPS). It counts from the clean face's vacuum level, with the substrate's own lines held where they are on the clean face, as spectra are aligned in practice. A measured spectrum counts from the sample's Fermi level, and so lies several eV lower, so it's the distances between the lines here, the substrate's included, that compare with one. A shift is this line less the other, so that a positive one is a higher binding energy. Its initial-state part is the change in the depth of the shell's Kohn–Sham level without a hole, and its final-state part is the rest, which is negative where the hole is better screened. Satellites, multiplets and vibrations are left out.", "method": "Plane-wave PAW DFT in VASP 6.6.1, in r²SCAN, HSE06 and PBEsol, all on that one structure, with a cutoff of 450 eV, real-space projectors, Gaussian smearing of 0.05 eV, a shifted 2×2 mesh, and the Coulomb kernel cut off across the vacuum. The PAW files are Si_GW, Ge_d, H, O and F. Each energy is the difference of two self-consistent total energies, with and without the hole (ΔSCF). The hole is spherical and has no spin, and the rest of the core is frozen. The runs have no spin. The electron leaves the slab. Our own classical correction turns the thin slab, with a hole in every cell, into a thick solid with one hole. It treats the hole as a charge in a layered dielectric (after Komsa and Pasquarello, Phys. Rev. Lett. 110, 095505, 2013), whose permittivity is the slab's own answer to a field in r²SCAN. With a hole the bands' fillings are held, with few or no empty bands, so VASP's warnings of too few bands and of their order are expected. The energy is minimised until a step gains under 3 meV, or for at most 16 steps (twice, if those still gain over 30), in PBEsol from the ground state's orbitals, and then in each other functional from the last one's. That aims at the state which grows out of the ground state, though where the hole pulls an empty level down, electrons can drift into it. Ge's 3d shell is in the valence, so a hole in its 3p shell stands in for one in 3d. HSE06 took one point of that mesh, plus r²SCAN's change from there to the whole mesh. Charges are Bader's, from critic2, and count the hole's own. They're only a rough guide to a shift, since a hole makes its atom's basin swell, and the border between two atoms of one element moves easily. So a species' gain of Bader electrons overstates what the hole draws from the slab, most of all where its atom is bonded to the surface. A bond here is a distance within about 0.4 Å of the sum of two covalent radii.", "scale": "The calculation gives only differences, so each functional is made to match one measured line of each element, which no shift depends on: F 1s at 694.31 eV in HF gas (as given by Beach, 1985); Si 2p3/2 at 107.1 eV in SiH4 gas (our estimate from the 107.3 eV that Ozaki et al., 2016 give for Si 2p, which we take for the doublet's centre); Ge 3d5/2 at 36.85 eV in GeH4 gas (our estimate from the unresolved doublet's 36.9 eV in Perry and Jolly, 1973, on a later calibration); O 1s at 539.9 eV in H2O gas (as given by Ozaki et al., 2016).", "known_errors": "Our lab check was on bare and ended faces of Si, Ge, diamond and SiC, small organic molecules on Si and Ge, and bare III–V faces. r²SCAN missed 31 measured shifts between two lines of one element in one sample by 0.12 eV on average, or 25% of their mean size (HSE06 by 0.12 eV and PBEsol by 0.14 eV), and by 0.6 at most, and had the right sign in 24 of the 25 of 0.2 eV or more. It missed 6 distances between lines of unlike elements by 0.17 eV on average, or 0.06% (HSE06 by 0.16 eV and PBEsol by 0.24 eV), and by 0.3 at most. In a change of those from one species or surface to another it missed by 0.23 eV, or 25% of the changes' mean size. That met our own marks. On the molecules by which we chose the PAW files, r²SCAN's shifts differed on average from those of all-electron PySCF, whose whole core relaxes, by 0.03 eV for F (3%; 8 molecules; 0.01 eV in the final-state part alone), 0.18 eV for Si (7%; 6 molecules; 0.11 eV in the final-state part alone), 0.04 eV for Ge (1%; 5 molecules; 0.10 eV in the final-state part alone) and 0.03 eV for O (2%; 8 molecules; 0.05 eV in the final-state part alone). In tests on a few insulators and semiconductors, a line moved by 0.03 eV on average and 0.16 at most with the holes twice as far apart, at the same coverage (21 holes, in PBEsol); by 0.03 eV on average and 0.10 at most with a thicker slab (9 holes, in PBEsol); by 0.01 eV on average and 0.08 at most with a finer k-mesh (15 holes, in PBEsol); by 0.03 eV on average and 0.13 at most with a cutoff of 600 eV and exact projectors (9 holes, in r²SCAN). Between our thin slabs of one compound, the distance of the substrate's own lines from each other varies by up to about 0.4 eV (0.7 in SrTiO₃). No shift of a surface species from a free molecule was checked against measurements, and such a one also has the error of the face's vacuum level. The lines are for this coverage, and include the field of the species in the other cells. In three PBEsol tests outside metals, a quarter of the coverage moved a line by 0.14 to 0.37 eV, or 14 to 27% of the species' change to the vacuum level. A line also depends on its structure: bonds 0.02 Å shorter moved one molecule's Hf 4f by 0.22 eV.", "substrate": {"about": "Its own lines are of a hole on one atom near the clean slab's middle, which is only 6 Å under its outermost atoms, moved by their initial-state shifts to the mean of that element's atoms there.", "binding_energy_eV": {"Si 2p3/2": {"r²SCAN": 103.64, "HSE06": 103.74, "PBEsol": 103.76}, "Ge 3d5/2": {"r²SCAN": 33.32, "HSE06": 33.42, "PBEsol": 33.37}}, "standard_deviation_of_those_atoms'_levels_in_r²SCAN_eV": {"Si": 0.15, "Ge": 0.1}, "electronic_permittivity_in_the_slab's_middle_in_r²SCAN": 12.1, "change_of_the_vacuum_level_from_the_clean_face's_in_r²SCAN_eV": 0.45}, "lines": [{"line": "F 1s", "atom": "F1", "which_is": "F, bonded to Si of the surface", "atoms_like_it_with_itself": 2, "bond_lengths_ang": {"surface Si": [1.59]}, "height_over_the_clean_face's_outermost_heavy_atom_ang": 0.5, "binding_energy_eV": {"r²SCAN": 690.66, "HSE06": 690.58, "PBEsol": 690.59}, "shifts": [{"from": "free F2's F bonded to F", "eV": {"r²SCAN": -6.09, "HSE06": -6.15, "PBEsol": -6.26}, "initial-state_part_in_r²SCAN_eV": -3.46, "final-state_part_in_r²SCAN_eV": -2.63}], "in_r²SCAN": {"bader_charge_without_and_with_the_hole_e": [-0.85, -0.03], "species'_gain_of_bader_electrons_with_the_hole": 0.16, "range_of_the_like_atoms'_initial-state_shifts_from_this_one_eV": [0.0, 0.23], "correction_for_the_hole's_images_already_included_eV": 2.66}}, {"line": "Si 2p3/2", "atom": "Si2", "which_is": "surface Si bonded to O and Ge, and to 2 F of the species", "atoms_like_it_with_itself": 1, "bond_lengths_ang": {"O": [1.6], "Ge": [2.37], "species F": [1.59, 1.61]}, "height_over_the_clean_face's_outermost_heavy_atom_ang": -0.4, "binding_energy_eV": {"r²SCAN": 106.58, "HSE06": 106.65, "PBEsol": 106.42}, "shifts": [{"from": "the substrate's own line", "eV": {"r²SCAN": 2.95, "HSE06": 2.92, "PBEsol": 2.66}, "initial-state_part_in_r²SCAN_eV": 1.4, "final-state_part_in_r²SCAN_eV": 1.55}], "in_r²SCAN": {"bader_charge_without_and_with_the_hole_e": [2.53, 2.42], "correction_for_the_hole's_images_already_included_eV": 2.45}}, {"line": "Ge 3d5/2", "atom": "Ge3", "which_is": "surface Ge bonded to H and 3 Ge", "atoms_like_it_with_itself": 1, "bond_lengths_ang": {"H": [1.52], "Ge": [2.41, 2.42, 2.42]}, "height_over_the_clean_face's_outermost_heavy_atom_ang": -2.8, "binding_energy_eV": {"r²SCAN": 33.24, "HSE06": 33.33, "PBEsol": 33.29}, "shifts": [{"from": "the substrate's own line", "eV": {"r²SCAN": -0.07, "HSE06": -0.09, "PBEsol": -0.08}, "initial-state_part_in_r²SCAN_eV": -0.23, "final-state_part_in_r²SCAN_eV": 0.16}], "in_r²SCAN": {"bader_charge_without_and_with_the_hole_e": [0.27, -0.02], "correction_for_the_hole's_images_already_included_eV": 2.21}}, {"line": "O 1s", "atom": "O4", "which_is": "surface O bonded to Si and Ge", "atoms_like_it_with_itself": 1, "bond_lengths_ang": {"Si": [1.6], "Ge": [1.84]}, "height_over_the_clean_face's_outermost_heavy_atom_ang": -1.3, "binding_energy_eV": {"r²SCAN": 535.21, "HSE06": 535.18, "PBEsol": 535.28}, "in_r²SCAN": {"bader_charge_without_and_with_the_hole_e": [-1.47, -0.88], "correction_for_the_hole's_images_already_included_eV": 2.35}}, {"line": "Ge 3d5/2", "atom": "Ge5", "which_is": "surface Ge bonded to O, Ge and 2 Si", "atoms_like_it_with_itself": 1, "bond_lengths_ang": {"O": [1.84], "Ge": [2.41], "Si": [2.41, 2.47]}, "height_over_the_clean_face's_outermost_heavy_atom_ang": -2.8, "binding_energy_eV": {"r²SCAN": 34.07, "HSE06": 34.2, "PBEsol": 34.07}, "shifts": [{"from": "the substrate's own line", "eV": {"r²SCAN": 0.76, "HSE06": 0.78, "PBEsol": 0.7}, "initial-state_part_in_r²SCAN_eV": 0.51, "final-state_part_in_r²SCAN_eV": 0.25}], "in_r²SCAN": {"bader_charge_without_and_with_the_hole_e": [0.4, 0.02], "correction_for_the_hole's_images_already_included_eV": 2.22}}], "agreement_of_the_functionals": {"shifts_whose_sign_they_agree_on": 3, "shifts_whose_sign_they_disagree_on": 0, "other_shifts_within_0.1_eV_of_zero_in_one_or_more": 1, "their_mean_span": "0.14 eV, or 6% of the shifts' mean size"}, "clean_face's_top_atoms'_binding_energies_in_r²SCAN_eV": ["O bonded to H and Si, 0.0 Å deep: 536.54", "Si bonded to O and 3 Ge, 1.5 Å deep: 104.56", "Ge bonded to H, 2 Ge and Si, 1.5 Å deep: 33.49", "Si bonded to O, Si and 2 Ge, 1.6 Å deep: 104.53", "Si bonded to O, 2 Si and Ge, 1.6 Å deep: 104.51", "Ge bonded to H, 2 Si and Ge, 1.6 Å deep: 33.48", "Ge bonded to H and 3 Si, 1.6 Å deep: 33.52", "Ge bonded to Si and 3 Ge, 2.7 Å deep: 33.27"], "structure": {"about": "In Å, with z along the outward normal. The atoms with lines are numbered, and the rest of the species and the slab's nearest atoms follow.", "cell_ang": [[11.067, 0.0, 0.0], [0.0, 11.067, 0.0], [0.0, 0.0, 22.0]], "atoms": ["F1 0.00 0.00 0.00", "Si2 -1.22 -0.47 -0.90", "Ge3 1.72 0.27 -3.34", "O4 -0.73 -1.68 -1.83", "Ge5 -1.32 -2.64 -3.29", "F -2.30 -1.02 0.15", "H 0.93 -0.64 -2.41", "H -4.50 -1.06 0.07", "Ge -2.34 1.32 -1.98", "Si -2.52 -1.17 -4.78", "Ge -3.17 -3.55 -2.04", "Ge 2.56 2.13 -2.06", "Ge 3.06 -1.25 -4.65", "Ge 0.24 1.53 -4.79", "Si 0.32 -3.97 -4.57", "H -2.69 -3.89 -0.62", "O -5.23 -1.28 -0.52", "H -3.12 2.07 -0.89", "H 2.97 1.75 -0.64", "Si -4.79 -1.70 -2.05"]}, "run_times": ["the ground state of a slab in VASP, in PBEsol and then r²SCAN, with its answer to a field (86 atoms): 1,144 s on 16 vCPUs (AMD EPYC).", "the ground state of a slab in VASP, in PBEsol and then r²SCAN and then HSE06 (86 atoms): 952 s on 16 vCPUs (AMD EPYC).", "a core hole of a slab in VASP, in PBEsol and then r²SCAN, 5 runs (86 atoms): 353 to 982 s each on 16 vCPUs (AMD EPYC, Intel Xeon).", "a core hole of a slab in VASP, in PBEsol and then r²SCAN and then HSE06, 5 runs (86 atoms): 652 to 1,263 s each on 16 vCPUs (AMD EPYC, Intel Xeon)."]}